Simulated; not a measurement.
{"formula": "Ce3Cu4As4O2", "space_group": "I4/mmm", "property": "magnetic ground state among collinear orders", "method": {"name": "r²SCAN", "program": "dft", "known_error": "On compounds of Ce, Yb and the actinides in our tests, it told rightly whether a magnet has a net moment or is an antiferromagnet in 29 of 41, and gave moments to 30 of 43 that have no magnetic order. Its competing phases and elements may have used any of our builds. Put on one zero, their energies agreed within 0.13 meV per atom in nine of ten, but about one magnetic run in fifty ended in another state."}, "notes": ["The moments are spins alone, and a site's is that within a sphere whose radius is about 0.4 of its atom's shortest bond.", "A label such as Ce1 counts that element's sites, in the structure's order.", "r²SCAN leaves the 4f electron of trivalent Ce at the Fermi level, which can make an insulator a metal. A partly filled 4f shell has several states in r²SCAN, and a calculation can end in one that is up to 0.1 eV per atom above the lowest. r²SCAN binds monovalent Cu in oxides too weakly against divalent Cu and the metal, by about 0.1 eV for each Cu atom in our test against measurement. So it makes Cu₂O unstable against CuO and Cu, though the real one is stable.", "r²SCAN can give a metal moments that are too large, or that the real one lacks, and can choose the wrong order.", "The moment on Ce is the spin alone, without the orbital moment, which opposes the spin and is usually larger."], "caution": "Some of these results are doubtful; see the notes after them.", "structure": {"cell": {"a": 4.016, "c": 27.707}, "sites": [["Ce", "2a", 0, 0, 0], ["Ce", "4e", 0, 0, 0.294], ["Cu", "8g", 0, 0.5, 0.0995], ["As", "4e", 0, 0, 0.1481], ["As", "4e", 0, 0, 0.4527], ["O", "4d", 0, 0.5, 0.25]], "relaxed_in": "r²SCAN", "starting_structure": "a calculated one, made by putting other elements into a structure from the Materials Project or the Crystallography Open Database and relaxing it with the learned potential PET-OMat"}, "values": {"magnetic_order": "antiferromagnetic", "kind_of_order_is_decided_in_this_method": true, "net_moment_μB_per_formula_unit": 0.0, "site_moments_μB": {"Ce1": [0.83, -0.83], "Ce2": [0.7, -0.7]}, "list_of_orders": [{"order": "the ground state's order (spins opposed in half of the Ce2–Ce2 pairs at 3.74 Å, half of the Ce1–Ce1 pairs at 4.00 Å and half of the Ce1–Ce2 pairs at 6.38 Å)", "energy_meV_per_magnetic_atom": -1.5}, {"order": "spins opposed in none of the Ce2–Ce2 pairs at 3.74 Å, none of the Ce1–Ce1 pairs at 4.00 Å and all of the Ce1–Ce2 pairs at 6.38 Å", "energy_meV_per_magnetic_atom": 0}, {"order": "spins opposed in all of the Ce2–Ce2 pairs at 3.74 Å, none of the Ce1–Ce1 pairs at 4.00 Å and all of the Ce1–Ce2 pairs at 6.38 Å", "energy_meV_per_magnetic_atom": 3.0}]}, "ground_state": {"method": "r²SCAN", "program": "dft", "energy_above_hull_meV_per_atom": 13}, "notes_on_the_results": {"notes": ["By their coarse meshes of k-points, the list's energies can be several meV off.", "Spins are opposed in half of the Ce2–Ce2 pairs at 3.74 Å and in half of the Ce1–Ce1 pairs at 4.02 Å. The spins form (101) layers 1.2 to 1.6 Å apart, three up and three down.", "This is the lowest state found from eight collinear starts. The list's distances and energies, per Ce, are from rougher runs with fewer k-points, on the structure relaxed from parallel spins. With the two compared states relaxed and with the full k-points, this state lies 14.1 meV per Ce below parallel spins. The list leaves out further states, from +6.3 up.", "In its magnetic order, a distortion shifts atoms by up to 0.03 Å, which is averaged out in the structure that is given."]}}